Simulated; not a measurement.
{"material": "amorphous SiO₂/largely crystalline HfO₂ with an oxide layer of 75% Lu and 25% Ge", "family": "dipole layers between amorphous silica and largely crystalline hafnia", "design": {"dopant": "Ge", "codopant": "Lu", "share": 75}, "added_cations_1e14_per_cm2": {"Ge": 1.81, "Lu": 5.44}, "method": "Learned potentials made this structure. NEP89 quenched the two films, and PET-MAD relaxed them, and then, with every mass set to 25 u, melted the middle of the stack at 5000 K, held it at 3200 K for 4.5 ps, cooled it to 1400 K in 9 ps and then to 100 K, and relaxed it. r²SCAN at 500 eV (PAW, Γ point, dipole correction) then relaxed it for up to 12 steps, towards 0.12 eV/Å. Atoms tagged 0 stayed where the potentials put them, and those tagged 2 moved as one body. The undoped stacks' and crystalline oxides' values were calculated beforehand in the DFT code, with the same PAW files. A threshold shift is the vacuum step of a blank, which is the same stack with a layer of HfO₂, less this stack's.", "check_against_measurements": "This method missed its check: for six elements, differences between mean shifts were 0.32 V off, where 0.25 was allowed and predicting no change gives 0.44. That supports a large change's direction, and not its size. The other quantities are unchecked. No measured shift was compared for Ge. No measured shift was compared for Lu.", "limits": "There is no silicon channel, gate metal or fixed charge, and the layer was put at the interface by hand. The potentials have no explicit long-range electrostatics. PET-MAD's energies favour large dipoles more than r²SCAN's do, so it probably exaggerates differences between layers. The slab's free faces can set its gap. The melt's height is fixed by an assumed volume for each oxide, which the added thickness mostly repeats.", "note": "This is one small glass. Its step scatters from glass to glass by 0.6 to 1.2 V, depending on the layer, so only the mean of many is a prediction. A state's shares are as the DFT code divides it among the atoms, and another division would give other shares.", "zero_of_the_shifts": "The blank only adds HfO₂ to HfO₂, which should shift nothing, yet its vacuum step lies 0.26 ± 0.05 V from that of the stack with no layer, for an unknown cause. So the zero of these shifts is unsure by about that much, and those from the blank were mostly more negative than the measured ones. This layer's mean shift is negative from the blank and positive from the stack with no layer, so the calculation doesn't show which way it moves a threshold.", "threshold_shift_of_all_cells_V": {"mean": -0.256, "standard_error": 0.082, "cells": 127, "mean_from_the_stack_with_no_layer": 0.015}, "r2SCAN": {"vacuum_step_hafnia_less_silica_eV": -0.429, "slab_gap_eV": 3.971, "highest_filled_state_shares": {"O": 0.93, "Si": 0.0, "Hf": 0.04, "Lu": 0.02, "Ge": 0.0}, "lowest_empty_state_shares": {"O": 0.61, "Si": 0.05, "Hf": 0.13, "Lu": 0.18, "Ge": 0.03}, "threshold_shift_V": -0.539, "largest_force_left_eV_per_angstrom": 0.107, "dopants": {"Ge": {"effective_coordination_number": 3.91, "oxygen_bond_angstrom": 1.745, "share_of_its_oxygens_on_Si": 0.12, "share_of_its_oxygens_on_Hf": 0.88}, "Lu": {"effective_coordination_number": 4.96, "oxygen_bond_angstrom": 2.199, "share_of_its_oxygens_on_Si": 0.48, "share_of_its_oxygens_on_Hf": 0.64}}, "Si_O_Si_bridges": 41, "oxygens_on_one_Si": 14, "O_O_bonds": 0}, "structure_from_the_learned_potentials": {"cell_angstrom": [10.5, 10.5, 29.0], "elements": "O O O Si O O Si O O Si Si Si O O Si Si O Si O Si O Si Si Si O O Si O Si O O O Si Si O O Si O O Si O O Si O O O O O O O O O O Si O Si Si O O Si O O O O O O O O Si O O O O Hf Hf O O O O O O O O Hf Hf O O Hf O O O Hf O O O O Hf Hf O O O O Hf O Hf O O O Hf O Hf Hf O O O O O Hf Hf Hf O O O Hf Hf O O Hf O Hf O O O Hf O Hf O O O O Hf O Hf O O O Lu O O O Ge O O O O Lu Lu O Lu O O Ge Lu Lu O", "tags": "011011110011110001000010000011011101011110111101000011001110011110001010212112212221211212111111112222111222212212111221122122111222221121122211111111111111111111111", "positions_angstrom": [[9.99, 1.163, 5.293], [6.521, 0.85, 10.916], [2.842, 10.34, 14.55], [6.334, 0.602, 7.083], [10.194, 8.387, 9.266], [0.189, 3.395, 9.953], [9.23, 3.098, 10.612], [10.455, 8.26, 11.852], [8.33, 4.993, 7.786], [7.31, 4.896, 9.05], [1.143, 2.843, 8.751], [4.414, 8.726, 9.79], [0.047, 1.951, 15.556], [8.539, 1.94, 9.686], [10.016, 8.405, 7.674], [2.273, 7.023, 6.903], [2.165, 5.665, 6.005], [6.688, 7.144, 11.057], [5.89, 4.426, 8.37], [10.462, 2.546, 6.082], [2.137, 4.033, 8.075], [7.879, 7.685, 5.86], [2.746, 5.312, 12.451], [8.198, 4.75, 6.169], [9.816, 9.944, 7.173], [5.176, 10.099, 6.531], [4.969, 8.501, 6.753], [7.59, 0.715, 6.065], [5.528, 1.49, 11.986], [6.675, 6.222, 9.74], [8.616, 7.689, 7.298], [3.142, 5.438, 10.855], [0.313, 6.608, 12.006], [9.394, 8.658, 10.637], [2.608, 6.528, 8.428], [8.083, 4.277, 10.352], [9.007, 10.452, 5.848], [1.761, 6.723, 12.805], [3.032, 8.026, 10.364], [7.686, 0.587, 9.841], [2.186, 0.163, 11.513], [3.49, 7.952, 6.309], [6.796, 8.007, 17.246], [9.737, 5.708, 12.765], [8.78, 10.123, 10.541], [1.84, 4.059, 12.776], [8.546, 9.016, 5.096], [0.063, 9.594, 16.328], [6.987, 0.029, 8.448], [0.841, 7.789, 6.953], [8.214, 6.169, 5.326], [1.482, 3.083, 5.722], [5.592, 8.335, 10.856], [4.358, 9.875, 14.216], [6.249, 7.796, 6.015], [5.566, 3.624, 6.971], [2.367, 6.56, 10.0], [6.566, 6.398, 12.507], [2.191, 1.746, 9.358], [2.477, 4.132, 6.49], [10.492, 2.224, 7.665], [4.168, 1.92, 11.237], [5.193, 0.335, 13.14], [4.057, 10.31, 9.697], [0.562, 6.966, 17.113], [5.664, 2.043, 7.283], [4.088, 3.887, 6.342], [4.992, 8.235, 8.342], [3.09, 0.921, 10.447], [6.736, 4.058, 5.922], [0.798, 6.311, 10.462], [9.41, 3.754, 5.739], [3.56, 0.48, 21.89], [8.81, 2.534, 16.628], [2.148, 5.737, 22.375], [4.0, 5.839, 15.866], [4.706, 9.435, 19.847], [8.768, 2.238, 23.854], [8.77, 9.234, 23.856], [9.295, 4.09, 17.873], [1.032, 0.487, 22.089], [6.284, 3.988, 22.09], [0.71, 9.238, 23.901], [5.262, 6.593, 14.323], [10.064, 0.486, 23.482], [6.557, 4.734, 17.737], [4.521, 1.152, 18.356], [2.148, 9.236, 22.375], [7.516, 1.743, 20.177], [8.769, 5.738, 23.857], [10.147, 6.146, 19.874], [10.227, 4.186, 19.658], [2.4, 5.88, 20.341], [4.763, 5.582, 19.929], [2.779, 7.486, 18.033], [4.52, 2.479, 15.407], [3.777, 7.593, 19.779], [6.312, 1.463, 14.847], [8.812, 7.481, 21.897], [3.518, 9.234, 23.848], [8.812, 0.482, 21.898], [0.71, 2.238, 23.902], [1.038, 8.806, 17.924], [7.693, 9.304, 20.271], [8.874, 7.618, 19.769], [6.284, 0.489, 22.089], [3.559, 3.984, 21.892], [1.031, 3.987, 22.087], [4.812, 7.487, 23.476], [2.229, 9.066, 20.175], [7.4, 9.238, 22.382], [2.146, 2.238, 22.374], [10.404, 2.244, 20.116], [5.958, 2.237, 23.903], [8.858, 1.117, 17.938], [5.16, 10.388, 15.556], [8.873, 4.174, 15.021], [4.811, 0.486, 23.475], [10.064, 3.986, 23.481], [2.223, 5.633, 16.998], [1.408, 4.355, 18.592], [1.033, 7.486, 22.088], [6.285, 7.488, 22.091], [5.24, 4.165, 16.317], [4.812, 3.986, 23.476], [5.958, 5.736, 23.904], [6.458, 7.508, 15.758], [3.202, 0.355, 19.689], [2.632, 2.256, 20.24], [7.398, 2.238, 22.381], [3.517, 2.235, 23.845], [3.519, 5.738, 23.846], [0.712, 5.736, 23.901], [10.064, 7.486, 23.481], [6.824, 2.63, 16.353], [9.246, 0.728, 19.858], [3.561, 7.482, 21.89], [3.719, 4.178, 17.753], [2.162, 0.024, 17.924], [8.809, 3.985, 21.898], [7.399, 5.738, 22.383], [5.958, 9.239, 23.903], [3.18, 4.156, 19.719], [4.086, 5.453, 13.242], [8.251, 0.834, 15.13], [0.936, 4.864, 15.699], [1.636, 9.372, 12.944], [4.342, 8.366, 13.752], [10.115, 9.209, 19.268], [7.513, 5.973, 20.198], [9.989, 0.267, 15.179], [5.705, 7.36, 18.389], [6.31, 4.889, 14.74], [6.868, 9.56, 17.488], [6.346, 2.508, 12.994], [6.327, 0.169, 19.136], [9.451, 5.745, 16.512], [9.265, 3.041, 12.228], [3.462, 0.981, 16.5], [10.489, 10.36, 13.606], [8.2, 7.694, 11.019], [6.243, 5.769, 19.046], [7.755, 4.557, 13.114], [0.252, 3.628, 14.006], [8.206, 7.236, 17.765]]}, "structure_after_r2SCAN": {"cell_angstrom": [10.5, 10.5, 29.0], "elements": "O O O Si O O Si O O Si Si Si O O Si Si O Si O Si O Si Si Si O O Si O Si O O O Si Si O O Si O O Si O O Si O O O O O O O O O O Si O Si Si O O Si O O O O O O O O Si O O O O Hf Hf O O O O O O O O Hf Hf O O Hf O O O Hf O O O O Hf Hf O O O O Hf O Hf O O O Hf O Hf Hf O O O O O Hf Hf Hf O O O Hf Hf O O Hf O Hf O O O Hf O Hf O O O O Hf O Hf O O O Lu O O O Ge O O O O Lu Lu O Lu O O Ge Lu Lu O", "tags": "011011110011110001000010000011011101011110111101000011001110011110001010212112212221211212111111112222111222212212111221122122111222221121122211111111111111111111111", "positions_angstrom": [[9.99, 1.163, 5.293], [6.548, 0.883, 10.847], [2.858, 10.486, 14.401], [6.334, 0.602, 7.083], [10.24, 8.414, 9.253], [0.196, 3.436, 9.917], [9.245, 3.102, 10.564], [10.492, 8.255, 11.818], [8.33, 4.993, 7.786], [7.31, 4.896, 9.05], [1.145, 2.85, 8.736], [4.43, 8.765, 9.774], [0.134, 2.042, 15.37], [8.554, 1.972, 9.605], [10.016, 8.405, 7.674], [2.273, 7.023, 6.903], [2.165, 5.665, 6.005], [6.726, 7.201, 10.975], [5.89, 4.426, 8.37], [10.462, 2.546, 6.082], [2.137, 4.033, 8.075], [7.879, 7.685, 5.86], [2.825, 5.291, 12.363], [8.198, 4.75, 6.169], [9.816, 9.944, 7.173], [5.176, 10.099, 6.531], [4.969, 8.501, 6.753], [7.59, 0.715, 6.065], [5.553, 1.556, 11.891], [6.697, 6.254, 9.681], [8.616, 7.689, 7.298], [3.212, 5.45, 10.773], [0.36, 6.609, 11.939], [9.441, 8.704, 10.619], [2.608, 6.528, 8.428], [8.077, 4.282, 10.353], [9.007, 10.452, 5.848], [1.812, 6.685, 12.726], [3.056, 8.057, 10.358], [7.723, 0.61, 9.805], [2.252, 0.185, 11.471], [3.49, 7.952, 6.309], [6.945, 8.196, 16.931], [9.79, 5.699, 12.679], [8.834, 10.173, 10.515], [1.947, 4.008, 12.633], [8.546, 9.016, 5.096], [0.171, 9.708, 16.136], [6.987, 0.029, 8.448], [0.841, 7.789, 6.953], [8.214, 6.169, 5.326], [1.482, 3.083, 5.722], [5.631, 8.396, 10.816], [4.36, 9.962, 14.094], [6.249, 7.796, 6.015], [5.566, 3.624, 6.971], [2.404, 6.585, 9.988], [6.613, 6.455, 12.404], [2.178, 1.736, 9.314], [2.477, 4.132, 6.49], [10.492, 2.224, 7.665], [4.197, 1.981, 11.13], [5.228, 0.376, 13.011], [4.076, 10.341, 9.633], [0.68, 7.119, 16.86], [5.664, 2.043, 7.283], [4.088, 3.887, 6.342], [4.992, 8.235, 8.342], [3.12, 0.953, 10.392], [6.736, 4.058, 5.922], [0.836, 6.316, 10.404], [9.41, 3.754, 5.739], [3.717, 0.692, 21.571], [8.884, 2.683, 16.423], [2.305, 5.949, 22.056], [4.118, 5.977, 15.705], [4.881, 9.638, 19.508], [8.926, 2.45, 23.536], [8.927, 9.446, 23.537], [9.401, 4.245, 17.637], [1.19, 0.699, 21.771], [6.441, 4.2, 21.771], [0.868, 9.45, 23.583], [5.311, 6.7, 14.179], [10.221, 0.698, 23.163], [6.692, 4.862, 17.466], [4.643, 1.343, 18.034], [2.306, 9.449, 22.056], [7.679, 1.97, 19.887], [8.926, 5.95, 23.538], [10.281, 6.354, 19.574], [10.3, 4.376, 19.436], [2.552, 6.103, 20.025], [4.896, 5.759, 19.579], [2.934, 7.662, 17.734], [4.627, 2.588, 15.131], [3.95, 7.785, 19.467], [6.386, 1.469, 14.713], [8.969, 7.693, 21.579], [3.676, 9.447, 23.529], [8.969, 0.694, 21.58], [0.867, 2.45, 23.584], [1.207, 8.956, 17.713], [7.831, 9.516, 19.944], [9.009, 7.824, 19.467], [6.442, 0.701, 21.771], [3.716, 4.196, 21.573], [1.188, 4.199, 21.768], [4.969, 7.699, 23.158], [2.394, 9.244, 19.855], [7.557, 9.45, 22.064], [2.304, 2.45, 22.056], [10.569, 2.426, 19.814], [6.115, 2.449, 23.584], [8.9, 1.219, 17.685], [5.153, 10.465, 15.426], [8.929, 4.246, 14.86], [4.968, 0.698, 23.156], [10.221, 4.198, 23.162], [2.301, 5.781, 16.779], [1.5, 4.551, 18.367], [1.191, 7.698, 21.77], [6.442, 7.7, 21.773], [5.325, 4.232, 16.11], [4.969, 4.199, 23.157], [6.116, 5.949, 23.585], [6.593, 7.693, 15.447], [3.372, 0.548, 19.395], [2.783, 2.443, 19.942], [7.556, 2.45, 22.063], [3.674, 2.447, 23.527], [3.676, 5.95, 23.528], [0.869, 5.948, 23.583], [10.221, 7.698, 23.162], [6.888, 2.676, 16.183], [9.416, 0.907, 19.573], [3.718, 7.695, 21.572], [3.784, 4.232, 17.472], [2.242, 0.221, 17.69], [8.966, 4.197, 21.58], [7.556, 5.95, 22.065], [6.116, 9.451, 23.584], [3.296, 4.343, 19.435], [4.163, 5.472, 13.137], [8.34, 0.929, 14.895], [1.04, 4.986, 15.466], [1.731, 9.335, 12.873], [4.255, 8.448, 13.624], [10.279, 9.39, 19.033], [7.649, 6.166, 19.885], [10.065, 0.358, 14.99], [5.866, 7.547, 18.071], [6.383, 5.014, 14.585], [7.032, 9.753, 17.133], [6.391, 2.571, 12.868], [6.509, 0.405, 18.772], [9.558, 5.894, 16.267], [9.302, 3.02, 12.166], [3.44, 1.221, 16.244], [10.558, 10.371, 13.437], [8.234, 7.742, 10.926], [6.388, 5.953, 18.727], [7.756, 4.57, 12.993], [0.306, 3.691, 13.835], [8.341, 7.42, 17.456]]}, "run_times": ["melt and quench of 2 cells with the learned potential PET-MAD, 64 runs (165 atoms): 2,014 to 6,081 s each on 4 vCPUs (AMD EPYC, Intel Xeon).", "r²SCAN relaxation, 128 runs (165 atoms): 111 to 1,196 s each on 16 vCPUs (AMD EPYC, Intel Xeon).", "HSE06 single point, 4 runs (165 atoms): 721 to 975 s each on 16 vCPUs (AMD EPYC, Intel Xeon)."]}